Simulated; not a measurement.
{"formula": "AlTi4N3", "space_group": "P6_3/mmc", "property": "band gap", "method": {"name": "HSE06, without phonons or spin–orbit coupling", "program": "dft", "known_error": "In our tests HSE06 closed several narrow gaps, of up to 0.3 eV, and an optical one of 0.75 eV. A zero can also be false where the real crystal has a lower symmetry."}, "notes": ["The calculation keeps the crystal's symmetry, so it could miss a gap that needs orbitals or charges to order, or atoms to pair."], "caution": "The crystal's structure or ground state is in some doubt; see the notes after the results.", "values": {"band_gap_eV": 0.0}, "measured": ["Measured: band gap 0 eV (a metal, no gap)."], "structure": {"cell": {"a": 2.98, "c": 23.405}, "sites": [["Al", "2c", "1/3", "2/3", 0.25], ["Ti", "4e", 0, 0, 0.1544], ["Ti", "4f", "1/3", "2/3", 0.0539], ["N", "2a", 0, 0, 0], ["N", "4f", "1/3", "2/3", 0.6052]], "relaxed_in": "r²SCAN", "starting_structure": "a measured one from the Crystallography Open Database"}, "ground_state": {"method": "r²SCAN", "program": "dft", "energy_above_hull_meV_per_atom": 0, "band_gap_eV": 0.0, "magnetic_order": "none"}, "notes_on_the_results": {"notes": ["The valence and conduction bands overlap, by at least 0.42 eV.", "The remaining notes are on the crystal's structure and ground state.", "The ground state's bands, in r²SCAN, touch or overlap only slightly, and that functional can close a real gap."]}, "run_times": {"this_property": ["HSE06 single point with band energies (16 atoms, 162 k-points, bands at 9 k-points): 4.1 min on 16 vCPUs (AMD EPYC).", "HSE06 single point (16 atoms, 162 k-points): 62 s on 16 vCPUs (Intel Xeon).", "Together these used 82 vCPU-minutes."]}}